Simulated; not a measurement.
{"material": "amorphous SiO₂/largely crystalline HfO₂ with an oxide layer of 75% Mo and 25% Gd", "family": "dipole layers between amorphous silica and largely crystalline hafnia", "design": {"dopant": "Mo", "codopant": "Gd", "share": 25}, "added_cations_1e14_per_cm2": {"Gd": 1.81, "Mo": 5.44}, "method": "Learned potentials made this structure. NEP89 quenched the two films, and PET-MAD relaxed them, and then, with every mass set to 25 u, melted the middle of the stack at 5000 K, held it at 3200 K for 4.5 ps, cooled it to 1400 K in 9 ps and then to 100 K, and relaxed it. r²SCAN in VASP at 420 eV (PAW, Γ point, dipole correction) then relaxed it for up to 12 steps, towards 0.12 eV/Å. Atoms tagged 0 stayed where the potentials put them, and those tagged 2 moved as one body. A threshold shift is the vacuum step of a blank, which is the same stack with a layer of HfO₂, less this stack's. The learned potential is poor for open 4f shells, so it melted Y in place of Gd, and only the DFT relaxation tells the two apart. There Gd is trivalent, with its 4f electrons held in the core, so their levels are left out of the gap. Our DFT code has no PAW file of Eu, Gd or Yb with 4f in the core, so VASP calculated these cells. The undoped ones are our DFT code's.", "check_against_measurements": "This method missed its check: for six elements, differences between mean shifts were 0.32 V off, where 0.25 was allowed and predicting no change gives 0.44. That supports a large change's direction, and not its size. The other quantities are unchecked. Measured with Gd alone, in other stacks: about −0.35 V from a cap of unknown dose, though +0.11 V without the gate's silicon overlayer (Caraveo-Frescas et al., Applied Physics Letters, 2012). No measured shift was compared for Mo.", "limits": "There is no silicon channel, gate metal or fixed charge, and the layer was put at the interface by hand. The potentials have no explicit long-range electrostatics. PET-MAD's energies favour large dipoles more than r²SCAN's do, so it probably exaggerates differences between layers. The slab's free faces can set its gap. The melt's height is fixed by an assumed volume for each oxide, which the added thickness mostly repeats.", "note": "This is one small glass. Its step scatters from glass to glass by 0.6 to 1.2 V, depending on the layer, so only the mean of many is a prediction. A state's shares are of its weight inside VASP's PAW spheres, and another division would give other shares.", "zero_of_the_shifts": "The blank only adds HfO₂ to HfO₂, which should shift nothing, yet its vacuum step lies 0.26 ± 0.05 V from that of the stack with no layer, for an unknown cause. So the zero of these shifts is unsure by about that much, and those from the blank were mostly more negative than the measured ones.", "threshold_shift_of_all_cells_V": {"mean": -0.372, "standard_error": 0.076, "cells": 127, "mean_from_the_stack_with_no_layer": -0.111}, "r2SCAN": {"vacuum_step_hafnia_less_silica_eV": 0.503, "slab_gap_eV": 0.418, "highest_filled_state_shares": {"Si": 0.0, "O": 0.94, "Hf": 0.06, "Mo": 0.0, "Gd": 0.0}, "lowest_empty_state_shares": {"Si": 0.02, "O": 0.28, "Hf": 0.0, "Mo": 0.7, "Gd": 0.0}, "threshold_shift_V": -1.876, "largest_force_left_eV_per_angstrom": 0.218, "dopants": {"Gd": {"effective_coordination_number": 5.5, "oxygen_bond_angstrom": 2.301, "share_of_its_oxygens_on_Si": 0.5, "share_of_its_oxygens_on_Hf": 0.2}, "Mo": {"effective_coordination_number": 3.98, "oxygen_bond_angstrom": 1.791, "share_of_its_oxygens_on_Si": 0.27, "share_of_its_oxygens_on_Hf": 0.46}}, "Si_O_Si_bridges": 41, "oxygens_on_one_Si": 14, "O_O_bonds": 0}, "structure_from_the_learned_potentials": {"cell_angstrom": [10.5, 10.5, 30.0], "elements": "Si Si Si O Si O Si O O O O Si Si Si Si O O Si O Si Si O O Si O Si O O Si O O Si O Si O Si Si O Si Si Si O O O O O O O O Si O O O O Si O O O O O O O O O O O O O O O O O O Hf Hf O O O O O O O O O Hf O O O O O O O O Hf O O O Hf O Hf O O Hf O Hf Hf Hf O O O Hf O O Hf Hf O O Hf O O Hf Hf O O O Hf Hf O O Hf Hf O Hf O O O O Hf Hf O O Hf O O O O O O Mo Mo O Mo O O O Mo O O O Gd O O O O O O Gd O Mo O Mo O O", "tags": "10111100011101110101110110100110100001000111000001010100100100000101011121111211211122212221211122121122112222222211222211212111121121211212122111111111111111111111111111111", "positions_angstrom": [[2.955, 6.466, 11.35], [4.583, 10.281, 6.083], [5.76, 7.259, 11.204], [0.94, 9.341, 14.509], [4.017, 1.62, 15.275], [8.159, 3.966, 10.072], [7.96, 3.932, 8.469], [3.571, 0.845, 5.326], [2.392, 4.998, 7.588], [9.441, 8.705, 16.4], [5.942, 6.856, 9.664], [8.712, 6.832, 12.094], [2.43, 1.911, 5.842], [2.239, 10.004, 15.251], [5.177, 2.083, 10.514], [2.571, 0.766, 9.546], [4.439, 0.126, 7.686], [1.255, 3.838, 12.177], [9.932, 1.533, 7.342], [8.809, 3.922, 11.539], [10.098, 10.393, 10.702], [4.54, 6.442, 11.849], [4.771, 2.489, 8.864], [2.413, 1.192, 11.086], [5.73, 3.134, 11.582], [3.667, 1.329, 8.488], [2.057, 5.238, 12.043], [2.744, 3.464, 5.414], [8.448, 7.494, 6.64], [9.632, 7.611, 13.165], [3.378, 2.409, 16.519], [3.612, 7.319, 6.371], [0.812, 3.65, 13.76], [7.721, 10.218, 5.902], [0.664, 5.128, 5.722], [2.115, 6.365, 8.419], [6.062, 6.389, 8.109], [8.143, 2.808, 12.511], [2.249, 4.91, 5.963], [8.604, 1.15, 8.196], [9.87, 1.815, 5.738], [2.221, 2.7, 11.616], [0.94, 0.486, 11.444], [2.266, 7.741, 12.0], [9.361, 3.34, 5.401], [0.924, 1.578, 5.273], [7.606, 2.42, 8.011], [9.434, 7.773, 7.918], [8.337, 8.736, 5.6], [10.056, 7.603, 9.377], [4.711, 6.505, 7.249], [6.406, 0.954, 10.218], [7.852, 10.403, 7.515], [3.091, 6.338, 9.739], [9.651, 4.77, 6.144], [9.295, 4.494, 7.717], [0.694, 6.498, 9.14], [6.132, 10.405, 5.557], [3.072, 6.178, 5.314], [8.664, 5.259, 12.432], [4.128, 8.732, 5.784], [7.008, 7.414, 7.334], [8.808, 6.131, 5.81], [6.715, 4.896, 8.099], [2.352, 7.602, 7.38], [8.874, 10.095, 11.852], [8.712, 0.802, 5.159], [4.078, 1.142, 11.331], [2.51, 1.845, 7.47], [9.237, 0.874, 9.692], [7.131, 7.292, 12.085], [10.399, 3.704, 11.318], [8.588, 1.682, 24.768], [0.46, 6.964, 20.572], [0.562, 10.475, 20.568], [0.674, 2.56, 16.525], [8.784, 3.935, 18.449], [8.558, 3.433, 22.814], [3.387, 8.802, 15.122], [5.317, 7.095, 16.343], [0.904, 8.668, 24.841], [0.31, 6.379, 15.749], [4.651, 7.225, 19.025], [8.942, 3.848, 15.654], [4.713, 5.17, 23.298], [8.592, 8.674, 24.777], [8.556, 10.421, 22.822], [1.93, 0.061, 16.717], [5.833, 3.424, 23.001], [3.343, 1.675, 24.78], [8.561, 6.932, 22.812], [1.997, 5.519, 20.649], [0.588, 6.926, 23.012], [8.151, 4.952, 20.073], [7.22, 3.248, 20.435], [4.814, 1.704, 21.154], [3.344, 8.665, 24.768], [7.302, 6.923, 24.394], [7.678, 6.856, 19.763], [9.968, 5.178, 23.299], [3.249, 5.835, 14.658], [7.441, 0.452, 19.656], [7.297, 3.428, 24.394], [3.309, 6.904, 22.82], [6.395, 7.009, 18.309], [3.685, 0.093, 20.719], [9.968, 8.673, 23.311], [3.303, 10.427, 22.823], [3.304, 3.414, 22.814], [3.342, 5.161, 24.774], [9.969, 1.676, 23.306], [0.902, 1.676, 24.836], [0.899, 5.176, 24.832], [7.3, 10.425, 24.402], [1.826, 3.354, 20.768], [8.087, 6.333, 16.912], [0.581, 3.426, 23.015], [2.053, 10.422, 24.411], [6.153, 8.671, 24.826], [0.582, 10.423, 23.028], [5.232, 3.383, 20.054], [3.627, 6.928, 20.668], [6.147, 5.174, 24.823], [9.661, 1.276, 14.583], [8.589, 5.182, 24.765], [5.47, 9.076, 15.637], [2.068, 1.69, 17.921], [4.729, 5.088, 21.05], [2.267, 0.152, 19.301], [2.052, 6.918, 24.405], [7.19, 3.565, 17.101], [2.038, 8.173, 20.43], [4.712, 1.675, 23.304], [10.139, 8.731, 21.158], [6.15, 1.681, 24.827], [9.828, 1.532, 21.139], [0.678, 2.806, 19.208], [4.72, 8.669, 23.301], [9.172, 1.987, 19.298], [5.828, 10.425, 23.017], [4.487, 8.776, 21.211], [2.052, 3.422, 24.403], [5.834, 6.92, 23.003], [9.886, 5.206, 21.064], [7.94, 1.615, 17.445], [9.141, 6.969, 10.54], [1.962, 1.414, 21.338], [7.067, 2.43, 14.94], [6.468, 0.514, 18.247], [9.709, 7.069, 16.928], [2.869, 0.789, 14.431], [6.461, 2.296, 13.333], [5.815, 2.416, 18.188], [7.608, 9.109, 9.765], [5.633, 4.36, 15.894], [7.001, 9.966, 11.06], [10.411, 6.956, 18.59], [5.504, 8.935, 11.326], [6.533, 9.248, 17.45], [1.583, 7.316, 13.967], [10.182, 0.38, 18.841], [6.569, 0.616, 12.893], [4.88, 0.193, 18.955], [3.317, 5.279, 17.391], [3.236, 2.976, 19.403], [7.013, 9.047, 14.536], [9.126, 9.528, 14.251], [4.708, 2.48, 14.03], [10.249, 2.839, 15.089], [5.126, 0.546, 15.883], [4.295, 5.557, 16.048], [6.326, 4.94, 18.496], [0.042, 9.059, 9.918]]}, "structure_after_r2SCAN": {"cell_angstrom": [10.5, 10.5, 30.0], "elements": "Si Si Si O Si O Si O O O O Si Si Si Si O O Si O Si Si O O Si O Si O O Si O O Si O Si O Si Si O Si Si Si O O O O O O O O Si O O O O Si O O O O O O O O O O O O O O O O O O Hf Hf O O O O O O O O O Hf O O O O O O O O Hf O O O Hf O Hf O O Hf O Hf Hf Hf O O O Hf O O Hf Hf O O Hf O O Hf Hf O O O Hf Hf O O Hf Hf O Hf O O O O Hf Hf O O Hf O O O O O O Mo Mo O Mo O O O Mo O O O Gd O O O O O O Gd O Mo O Mo O O", "tags": "10111100011101110101110110100110100001000111000001010100100100000101011121111211211122212221211122121122112222222211222211212111121121211212122111111111111111111111111111111", "positions_angstrom": [[2.972, 6.461, 11.258], [4.583, 10.281, 6.083], [5.813, 7.155, 11.224], [0.937, 9.415, 14.264], [3.971, 1.671, 15.019], [8.189, 4.008, 10.061], [7.96, 3.932, 8.469], [3.571, 0.845, 5.326], [2.392, 4.998, 7.588], [9.53, 8.549, 16.218], [5.954, 6.865, 9.653], [8.77, 6.779, 12.071], [2.43, 1.911, 5.842], [2.248, 10.07, 14.97], [5.21, 2.042, 10.477], [2.597, 0.713, 9.533], [4.439, 0.126, 7.686], [1.325, 3.796, 12.014], [9.932, 1.533, 7.342], [8.938, 3.889, 11.472], [10.136, 10.428, 10.684], [4.526, 6.404, 11.81], [4.771, 2.489, 8.864], [2.477, 1.157, 11.076], [5.781, 3.143, 11.464], [3.667, 1.329, 8.488], [2.016, 5.242, 11.849], [2.744, 3.464, 5.414], [8.448, 7.494, 6.64], [9.625, 7.663, 13.098], [3.331, 2.461, 16.25], [3.612, 7.319, 6.371], [0.924, 3.616, 13.591], [7.721, 10.218, 5.902], [0.664, 5.128, 5.722], [2.115, 6.365, 8.419], [6.062, 6.389, 8.109], [8.173, 2.881, 12.481], [2.249, 4.91, 5.963], [8.604, 1.15, 8.196], [9.87, 1.815, 5.738], [2.362, 2.715, 11.461], [0.977, 0.511, 11.431], [2.266, 7.758, 11.831], [9.361, 3.34, 5.401], [0.924, 1.578, 5.273], [7.606, 2.42, 8.011], [9.434, 7.773, 7.918], [8.337, 8.736, 5.6], [10.067, 7.638, 9.374], [4.711, 6.505, 7.249], [6.42, 0.908, 10.128], [7.852, 10.403, 7.515], [3.16, 6.328, 9.658], [9.651, 4.77, 6.144], [9.295, 4.494, 7.717], [0.711, 6.523, 9.166], [6.132, 10.405, 5.557], [3.072, 6.178, 5.314], [9.07, 5.225, 12.37], [4.128, 8.732, 5.784], [7.008, 7.414, 7.334], [8.808, 6.131, 5.81], [6.715, 4.896, 8.099], [2.352, 7.602, 7.38], [8.904, 10.131, 11.812], [8.712, 0.802, 5.159], [4.141, 1.067, 11.299], [2.51, 1.845, 7.47], [9.253, 0.9, 9.683], [7.135, 6.902, 12.107], [10.478, 3.496, 11.161], [8.662, 1.696, 24.374], [0.578, 6.936, 20.264], [0.657, 10.539, 20.227], [0.652, 2.632, 16.352], [8.894, 4.078, 18.15], [8.631, 3.446, 22.42], [3.377, 8.85, 14.843], [5.322, 7.137, 16.024], [0.977, 8.682, 24.448], [0.333, 6.184, 15.477], [4.811, 7.256, 18.698], [8.935, 3.891, 15.35], [4.786, 5.184, 22.904], [8.665, 8.688, 24.384], [8.629, 10.435, 22.428], [1.971, 0.134, 16.426], [5.906, 3.437, 22.608], [3.416, 1.688, 24.386], [8.634, 6.946, 22.418], [2.088, 5.48, 20.415], [0.661, 6.94, 22.618], [8.189, 5.022, 19.796], [7.357, 3.212, 20.006], [4.927, 1.724, 20.8], [3.417, 8.679, 24.374], [7.375, 6.937, 24.0], [7.804, 6.924, 19.366], [10.042, 5.192, 22.905], [3.244, 5.845, 14.449], [7.595, 0.384, 19.336], [7.37, 3.442, 24.0], [3.382, 6.918, 22.426], [6.514, 7.055, 17.946], [3.806, 0.121, 20.366], [10.042, 8.687, 22.917], [3.376, 10.441, 22.429], [3.377, 3.428, 22.42], [3.415, 5.175, 24.38], [10.042, 1.69, 22.912], [0.975, 1.69, 24.442], [0.972, 5.19, 24.438], [7.373, 10.439, 24.008], [2.01, 3.399, 20.516], [8.064, 6.214, 16.548], [0.654, 3.44, 22.622], [2.126, 10.435, 24.017], [6.226, 8.685, 24.432], [0.655, 10.437, 22.634], [5.349, 3.373, 19.684], [3.723, 6.924, 20.293], [6.221, 5.188, 24.429], [9.704, 1.314, 14.383], [8.662, 5.196, 24.371], [5.452, 9.115, 15.353], [2.059, 1.713, 17.717], [4.833, 5.076, 20.667], [2.378, 0.121, 18.987], [2.125, 6.931, 24.011], [7.275, 3.651, 16.848], [2.146, 8.015, 19.83], [4.785, 1.689, 22.91], [10.326, 8.75, 20.773], [6.223, 1.694, 24.433], [9.901, 1.535, 20.778], [0.781, 2.946, 18.974], [4.793, 8.683, 22.907], [9.325, 2.137, 18.978], [5.901, 10.438, 22.623], [4.512, 8.775, 20.836], [2.126, 3.436, 24.009], [5.907, 6.934, 22.609], [9.929, 5.227, 20.714], [8.086, 1.712, 17.215], [9.112, 7.03, 10.506], [2.046, 1.42, 20.982], [7.053, 2.398, 14.875], [6.617, 0.543, 17.951], [9.735, 6.869, 16.665], [2.846, 0.856, 14.106], [6.473, 2.366, 13.25], [5.903, 2.44, 17.825], [7.644, 9.108, 9.768], [5.722, 4.426, 15.61], [7.049, 9.98, 11.068], [10.454, 6.754, 18.292], [5.667, 8.838, 11.436], [6.622, 9.283, 17.081], [1.567, 7.348, 13.826], [10.429, 0.596, 18.433], [6.593, 0.687, 12.762], [5.019, 0.23, 18.635], [3.418, 5.31, 17.196], [3.346, 2.94, 19.087], [6.958, 9.031, 14.201], [9.117, 9.575, 14.216], [4.702, 2.582, 13.826], [10.281, 2.88, 14.886], [5.074, 0.56, 15.534], [4.341, 5.571, 15.805], [6.391, 4.969, 18.224], [0.062, 9.098, 9.881]]}, "run_times": ["melt and quench of 2 cells with the learned potential PET-MAD, 64 runs (173 atoms): 2,677 to 6,083 s each on 4 vCPUs (AMD EPYC, Intel Xeon).", "r²SCAN relaxation in VASP, 128 runs (173 atoms): 1,698 to 10,120 s each on 16 vCPUs (AMD EPYC, Intel Xeon).", "HSE06 single point in VASP, 4 runs (173 atoms): 1,449 to 2,208 s each on 16 vCPUs (AMD EPYC, Intel Xeon)."]}